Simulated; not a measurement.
{"formula": "In2VF6", "space_group": "P2_1/c", "property": "band gap and magnetic moments under pressure", "method": {"name": "r²SCAN+U (U = 1 eV on V), from cells of slightly less and more volume with the shape and atoms relaxed, at 0 K", "program": "dft", "known_error": "In our tests of r²SCAN on nine mostly stiff crystals without moments, the gap's dE/d ln V was on average 1.0 eV from the measured one and its dE/dP 7 meV per GPa, though a soft crystal's error per GPa can be many times that, and those tests say nothing of a magnet's slopes."}, "notes": ["The remaining notes are on the crystal's structure and ground state.", "A non-collinear magnetic order, of which none was calculated, may be lower.", "In our tests on five chlorides and bromides, the gap in r²SCAN with a U was up to 1.5 eV too narrow. We have tested no fluoride, whose gap may be several eV too narrow.", "r²SCAN+U can choose the wrong magnetic order, or give one to a crystal that really has none."], "caution": "Some of these results are doubtful; see the notes after them.", "structure": {"cell": {"a": 5.887, "b": 7.628, "c": 8.678, "beta": 127.94}, "sites": [["In", "4e", 0.2167, 0.0357, 0.7164], ["V", "2a", 0, 0, 0], ["F", "4e", 0.0546, 0.6392, 0.7038], ["F", "4e", 0.2526, 0.175, 0.1871], ["F", "4e", 0.3312, 0.5965, 0.5166]], "relaxed_in": "r²SCAN+U (U = 1 eV on V)", "starting_structure": "a calculated one from the Alexandria database"}, "values": {"gap_slope_with_pressure_meV_per_GPa": -63.6, "gap_slope_with_log_volume_eV": 1.12, "least_direct_gap_slope_with_log_volume_eV": 0.96, "log_moment_slope_with_log_volume": 0.07, "hydrostatic_bulk_modulus_GPa": 17.7}, "ground_state": {"method": "r²SCAN+U", "program": "dft", "energy_above_hull_meV_per_atom": 95, "band_gap_eV": 0.45, "magnetic_order": "antiferromagnetic"}, "notes_on_the_results": {"notes": ["With 2% less and more volume (steps of 0.02 in ln V), and the shape and atoms relaxed, in the same magnetic order, the pressure changes by +0.35 and −0.35 GPa, which is a bulk modulus of 17.7 GPa. Each 1% of volume changes a by 0.54%, b by 0.47% and c by 0.26%, and the angles too.", "The r²SCAN+U gap changes by −26 meV when squeezed and by +19 meV when stretched, so dE/d ln V is 1.12 eV and dE/dP is −63.6 meV per GPa.", "The least direct gap changes by −23 meV when squeezed and by +16 meV when stretched, so its dE/d ln V is 0.96 eV and its dE/dP is −54.4 meV per GPa.", "The integral of the spin density's size, which is 0.31 μB per atom, changes by −0.20% when squeezed and by +0.09% when stretched, so d ln m/d ln V is 0.07.", "A slope of under 1 eV in the volume is within the method's error, so even its sign is unsure."]}, "run_times": {"this_property": ["r²SCAN+U relaxation in a fixed cell, 9 runs (36 atoms, 75 k-points, spin-polarised): from 2.1 min (5 steps) to 5.4 min (3 steps) on 16 vCPUs, summing to 32 min.", "r²SCAN+U single point with band energies, 3 runs (36 atoms, 75 k-points, spin-polarised): from 78 s (bands at 45 k-points) to 3.5 min (bands at 44 k-points) on 16 vCPUs, summing to 6.8 min.", "Together these used 10 vCPU-hours."]}}